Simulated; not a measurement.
{"formula": "BaSr2Hf2O7", "space_group": "I4/mmm", "property": "Seebeck coefficient against doping and temperature", "of": {"carriers": "electrons"}, "method": {"name": "Boltzmann equation at a constant relaxation time, on r²SCAN's bands with spin–orbit coupling", "program": "The DFT code and BoltzTraP2 26.3.1", "known_error": "In our only tests with gaps over 1 eV in r²SCAN, on three oxides and TiCoSb, whose gaps reach 2.2 eV, it fell short of all 14 measured coefficients, typically by a third. Our checks add no k-points between the lines that a note describes, so a value can occasionally be off by several times what they show, above all where many bands cross near an edge, as in a supercell."}, "notes": ["Each mass is that of one parabolic band with as many electrons and the same conductivity or Seebeck coefficient.", "While one sign of carrier conducts, the coefficient depends on how the relaxation time changes with energy, and not on its length. The second set of values has scattering in proportion to the density of states, which in doped crystals missed measurements by more, nearly always falling short, and sometimes had the wrong sign.", "Doping only moves the Fermi level in the static crystal's bands, which is crude at 10²¹ per cm³. Phonon drag and polarons are left out, and whether the crystal can be so doped or so heated isn't calculated.", "The remaining notes are on the crystal's structure and ground state.", "The gap in r²SCAN is typically 20 to 30% too narrow, by our tests."], "caution": "Some of these results are doubtful; see the notes after them.", "structure": {"cell": {"a": 4.137, "c": 21.031}, "sites": [["Ba", "2a", 0, 0, 0], ["Sr", "4e", 0, 0, 0.1869], ["Hf", "4e", 0, 0, 0.3986], ["O", "2b", 0, 0, 0.5], ["O", "4e", 0, 0, 0.301], ["O", "8g", 0, 0.5, 0.1008]], "relaxed_in": "r²SCAN", "starting_structure": "a calculated one, made by putting other elements into a structure from the Materials Project or the Crystallography Open Database and relaxing it with the learned potential PET-OMat"}, "values": {"net_doping_per_cm3": [1e+18, 1e+19, 1e+20, 1e+21], "seebeck_coefficient_microvolt_per_K": {"300 K": [-476, -279, -95, -22], "600 K": [-549, -352, -162, -47], "900 K": [-600, -402, -211, -74]}, "seebeck_coefficient_with_scattering_by_density_of_states_microvolt_per_K": {"300 K": [-451, -258, -85, 6], "600 K": [-522, -324, -129, -5], "900 K": [-558, -360, -164, -17]}, "seebeck_coefficient_by_axis_microvolt_per_K": {"a": {"300 K": [-476, -280, -95, -20], "600 K": [-550, -352, -162, -43], "900 K": [-600, -402, -210, -69]}, "c": {"300 K": [-403, -206, -35, -193], "600 K": [-489, -293, -137, -230], "900 K": [-677, -486, -355, -246]}}, "conductivity_over_relaxation_time_1e18_per_ohm_m_s": {"300 K": [0.052, 0.51, 5.0, 42], "600 K": [0.05, 0.5, 4.9, 41], "900 K": [0.048, 0.48, 4.7, 39]}, "conductivity_over_relaxation_time_by_axis_1e18_per_ohm_m_s": {"a": {"300 K": [0.076, 0.76, 7.5, 63], "600 K": [0.074, 0.74, 7.3, 60], "900 K": [0.072, 0.72, 7.0, 57]}, "c": {"300 K": [0.0019, 0.017, 0.074, 1.2], "600 K": [0.001, 0.0097, 0.066, 2.5], "900 K": [0.00095, 0.0093, 0.089, 3.7]}}, "fermi_level_above_the_conduction_band_bottom_eV": {"300 K": [-0.08, -0.02, 0.08, 0.43], "600 K": [-0.21, -0.09, 0.06, 0.41], "900 K": [-0.36, -0.18, 0.03, 0.4]}, "conductivity_mass_in_electron_masses": {"300 K": [0.55, 0.55, 0.56, 0.67], "600 K": [0.56, 0.57, 0.58, 0.69], "900 K": [0.59, 0.59, 0.6, 0.72]}, "seebeck_mass_in_electron_masses": {"300 K": [0.87, 0.86, 0.73, 0.72], "600 K": [0.77, 0.77, 0.74, 0.79], "900 K": [0.76, 0.76, 0.76, 0.86]}, "highest_power_factor_over_relaxation_time_1e10_W_per_m_K2_s": {"300 K": 5.5, "600 K": 13, "900 K": 25}, "doping_at_that_power_factor_per_cm3": {"300 K": 4e+19, "600 K": 3e+20, "900 K": 4e+20}, "seebeck_coefficient_at_that_power_factor_microvolt_per_K": {"300 K": -162, "600 K": -91, "900 K": -123}, "with_a_coefficient_of_at_least_100_microvolt_per_K": {"highest_power_factor_over_relaxation_time_1e10_W_per_m_K2_s": {"600 K": null}, "doping_at_that_power_factor_per_cm3": {"600 K": null}, "seebeck_coefficient_at_that_power_factor_microvolt_per_K": {"600 K": null}}, "gap_of_these_bands_eV": 4.16}, "ground_state": {"method": "r²SCAN", "program": "dft", "energy_above_hull_meV_per_atom": 12, "magnetic_order": "none"}, "notes_on_the_results": {"notes": ["The bands have a gap of 4.16 eV, against a gap of 4.18 eV without spin–orbit coupling.", "Within 0.3 eV of their bottom, the conduction bands have minima at Γ (one valley) and at the zone-boundary point k = (0, 0, 1) (one valley, 0.20 eV higher). Here k is in the reciprocal axes of the conventional cell. Valleys with a barrier of under 15 meV between them count as one. Where two bands cross, the interpolation can make the crossing look like a valley.", "The sums count the calculated bands' states within 1.2 eV of the band edges, with BoltzTraP2's limit on the Fermi function's argument (fd._FD_XMAX) set to 60. For the second set, our script finds the mean squared velocity at each energy in bins of 0.005 meV, on up to eight randomly shifted k-meshes.", "BoltzTraP2 interpolated the bands from 294 k-points that symmetry leaves distinct, and misses further points near the edges by about 1 meV. The crystal's lattice planes lie up to 10.5 Å apart, so each k-point near a band edge was put on a line of 12 across the zone, at right angles to those planes. As a check, the sums were repeated with lines of half as many, and with a Fourier series that is smoother from one line to the next, each time with other random shifts. That changes the given tables of Seebeck coefficients and conductivities by 3% or less, with a coefficient's size taken as at least 86 μV/K and at most 500. Any that it changes by over 5%, or doesn't give, is null, as is an axis's coefficient wherever its conductivity is. So is any mass or power factor that rests on one, or itself changes by over 10%, or whose best doping isn't settled.", "The values without an axis are for grains of all orientations side by side. It can conduct under 5% as well along c as it does at best, so the coefficient there is of little use.", "The highest power factor is sought among the dopings of 10¹⁷ to 10²¹ per cm³ that give the coefficient the carriers' own sign, and leave the Fermi level within 0.5 eV of the gap. At 600 K its coefficient is under 100 μV/K in size, so the carriers' own conduction of heat would leave a poor thermoelectric."]}, "run_times": {"this_property": ["r²SCAN+SOC single point with band energies, 3 runs (12 atoms, 64 k-points): from 23 s (bands at 30 k-points) to 36 s (bands at 87 k-points) on 16 vCPUs (Intel Xeon), summing to 93 s.", "r²SCAN+SOC single point with band energies (12 atoms, 64 k-points, bands at 160 k-points): 2.5 min on 4 vCPUs (Intel Xeon).", "BoltzTraP2, band interpolation and Boltzmann transport, 3 runs (12 atoms, 16 bands): from 21 s (190 irreducible k-points) to 26 s (294 irreducible k-points) on 4 vCPUs (AMD EPYC), summing to 70 s.", "BoltzTraP2, band interpolation and search for valleys (12 atoms, 16 bands, 140 irreducible k-points): 4 s on 4 vCPUs (AMD EPYC).", "Together these used 40 vCPU-minutes."]}}